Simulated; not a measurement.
{"formula": "Ni2RhSe2", "space_group": "P-1", "property": "relaxed structure and formation energy", "method": {"name": "r²SCAN", "program": "dft", "known_error": "On compounds other than oxides and halides in our tests, it missed measured formation enthalpies by 0.06 eV per atom and volumes by 1.6% on average. Its competing phases and elements may have used any of our builds. Put on one zero, their energies agreed within 0.13 meV per atom in nine of ten, but about one magnetic run in fifty ended in another state."}, "notes": ["A learned potential took the relaxation's first steps, and DFT finished it. No distortion of lower symmetry was looked for, except any that an order of spins or orbitals brings, so the crystal may be unstable against one.", "The hull is built from a list of measured and predicted phases of these elements, in the same method. Most of those were relaxed by a learned potential and then loosely by DFT, which in a few left the potential's cell as it was.", "In our tests the cohesive energies of 22 transition metals missed by 0.4 eV per atom on average, and a compound carries its elements' errors in proportion.", "The states at the Fermi level are averaged over about 0.1 eV.", "A label such as Ni1 counts that element's sites, in the structure's order.", "The formation energy is relative to ferromagnetic fcc Ni, fcc Rh and trigonal Se.", "Our list of phases has no other structure of this formula, so none was compared."], "structure": {"cell": {"a": 5.364, "b": 5.815, "c": 6.097, "alpha": 116.29, "beta": 113.49, "gamma": 93.7}, "sites": [["Ni", "2i", 0.037, 0.2464, 0.2142], ["Ni", "2i", 0.4009, 0.0316, 0.7791], ["Rh", "2i", 0.2537, 0.4808, 0.0073], ["Se", "2i", 0.1659, 0.9079, 0.2908], ["Se", "2i", 0.3384, 0.6017, 0.6972]], "relaxed_in": "r²SCAN", "before_relaxation": {"source": "a calculated one from the Alexandria database", "space_group": "P-1", "cell": {"a": 5.415, "b": 5.86, "c": 6.147, "alpha": 116.15, "beta": 113.51, "gamma": 94}, "sites": [["Ni", "2i", 0.0259, 0.2373, 0.2069], ["Ni", "2i", 0.4056, 0.0318, 0.7829], ["Rh", "2i", 0.2533, 0.479, 0.0074], ["Se", "2i", 0.17, 0.9085, 0.2956], ["Se", "2i", 0.3354, 0.5963, 0.6921]]}}, "values": {"formation_energy_eV_per_atom": -0.197, "energy_above_hull_meV_per_atom": 142, "cohesive_energy_eV_per_atom": 4.16, "band_gap_eV": 0.0, "states_at_fermi_level_per_eV_per_atom": 0.49, "unenhanced_sommerfeld_coefficient_mJ_per_K2_per_mol_of_atoms": 1.16, "density_g_per_cm3": 8.4, "volume_Å3_per_atom": 14.95, "magnetic_order": "none", "dimensions_of_bonding": 3, "is_polar": false, "nearest_neighbours_Å": {"Ni–Se": 2.29, "Rh–Se": 2.43}, "neighbours": {"Ni1": "5 Se (4 at 2.30 to 2.50 and 1 at 3.17 Å), 2 Rh at 2.70 Å and 3 Ni (1 at 2.75, 1 at 2.79 and 1 at 3.09 Å) [1 more Se at 3.65 Å]", "Ni2": "5 Se (4 at 2.29 to 2.59 and 1 at 2.96 Å), 2 Ni at 2.68 and 2.79 Å and 2 Rh at 2.70 Å", "Rh": "4 Se at 2.43 to 2.53 Å, 2 Rh at 2.68 and 2.71 Å and 4 Ni at 2.70 Å [RhSe₄ tetrahedron, angles 98 to 114°]", "Se1": "5 Ni (4 at 2.30 to 2.55 and 1 at 2.96 Å) and 2 Rh at 2.43 and 2.53 Å", "Se2": "5 Ni (4 at 2.29 to 2.59 and 1 at 3.17 Å) and 2 Rh at 2.45 and 2.47 Å"}, "lowest_mixture_of_other_formulas": [{"formula": "NiRh2Se4", "space_group": "Fd-3m", "share_of_atoms": 0.7, "formation_energy_eV_per_atom": -0.484, "structure_is_by_analogy": true}, {"formula": "Ni", "share_of_atoms": 0.3}], "energy_above_that_mixture_meV_per_atom": 142}, "notes_on_the_results": {"notes": ["Through its 5 Se, each Ni shares edges with 7 Ni and 2 Rh, and corners with 6 Ni (Ni–Se–Ni 115 to 174°) and 6 Rh. Through its 4 Se, Rh shares edges with 4 Ni and 2 Rh, and corners with 12 Ni.", "The NiRh₂Se₄ in the mixture lies 49 meV per atom below a measured form, which is in space group C2/m (COD 1008058).", "No lower state came from starting with parallel or opposed spins."]}, "run_times": {"relaxation_and_ground_state": ["The learned potential PET-OMat, first guess at the structure, which DFT may not use (10 atoms): 13 s on 4 vCPUs (Intel Xeon).", "r²SCAN single point (10 atoms, 64 k-points, spin-polarised): 59 s on 4 vCPUs (Intel Xeon).", "r²SCAN single point, 11 runs: from 7 s (10 atoms, 252 k-points, light settings) to 70 s (20 atoms, 120 k-points, spin-polarised, light settings) on 16 vCPUs, summing to 6.8 min.", "r²SCAN relaxation (10 atoms, 294 k-points, 7 steps): 27 s on 16 vCPUs (Intel Xeon).", "r²SCAN single point with band energies (10 atoms, 392 k-points, bands at 775 k-points): 37 s on 16 vCPUs (Intel Xeon).", "Together these used 2.2 vCPU-hours."]}}